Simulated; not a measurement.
{"formula": "Rb2GeF6", "space_group": "P6_3mc", "property": "refractive index and optical absorption", "method": {"name": "r²SCAN by independent particles, moved to HSE06's gap, without excitons, local fields, phonons or spin–orbit coupling", "program": "dft", "known_error": "In our tests on 54 crystals with direct gaps over 1.2 eV, it missed the refractive index measured below the gap by 3% on average, while Abbe numbers were about a quarter too high, and absorption near the edge was often only half the measured."}, "notes": ["The onsets rest on HSE06's gap, which is too narrow in such halides, and leave out excitons, which lower a real edge and so take back part of that error. In our tests on five, that gap lay from 1.5 eV under the measured edge of absorption to 0.3 above it.", "The remaining notes are on the crystal's structure and ground state.", "The gap of a halide in r²SCAN is typically 25 to 35% too narrow, by our tests."], "values": {"refractive_index_at_long_wavelengths": 1.42, "electronic_permittivity": 2.03, "refractive_index_at_589_nm": 1.43, "birefringence_at_long_wavelengths": 0.004, "birefringence_at_589_nm": 0.004, "abbe_number": 110, "onset_of_direct_absorption_at_1_per_μm_eV": 9.19, "onset_above_band_gap_eV": 0.46, "onset_of_direct_absorption_at_10_per_μm_eV": 9.54, "direct_absorption_at_589_nm_per_μm": 0, "efficiency_of_an_ideal_solar_cell_0.5_μm_thick_by_direct_absorption_percent": 0.0}, "measured": ["Measured on Rb2GeF6 (phase not stated): refractive index 1.3898 (at 589 nm, least principal value)."], "structure": {"cell": {"a": 5.928, "c": 9.618}, "sites": [["Rb", "2a", 0, 0, 0], ["Rb", "2b", "1/3", "2/3", 0.2228], ["Ge", "2b", "1/3", "2/3", 0.8402], ["F", "6c", 0.1873, 0.8127, 0.7358], ["F", "6c", 0.4762, 0.5238, 0.9503]], "relaxed_in": "r²SCAN", "starting_structure": "a measured one from the Crystallography Open Database"}, "ground_state": {"method": "r²SCAN", "program": "dft", "energy_above_hull_meV_per_atom": 0, "magnetic_order": "none"}, "notes_on_the_results": {"notes": ["Every transition is moved up by 1.44 eV, which makes the least direct gap 8.73 eV, as in HSE06. That is also its band gap.", "The transition across r²SCAN's least direct gap, at Γ, is forbidden or nearly so: its Kane energy 2|p|²/m is under 0.01 eV. The first transition at that point whose mean Kane energy is 1 eV or more lies 0.44 eV higher.", "Direct absorption that is under 1 per μm, but can still matter in a thick piece, begins at the least direct gap of 8.73 eV.", "The polarisations' onsets lie close together: their spread, from where one reaches 1 per μm to where all do, is 0.08 eV.", "Up to 16 eV, the mean ε₂, smoothed, has peaks of 1.5 at 10.8 eV, 0.75 at 12.3 eV, 2.6 at 13.4 eV and 1.4 at 15.5 eV."]}, "run_times": {"this_property": ["HSE06 single point with band energies (18 atoms, 32 k-points, bands at 2 k-points): 38 s on 16 vCPUs (AMD EPYC).", "r²SCAN single point with independent-particle optics, 2 runs (18 atoms, 75 k-points): 21 s (1 k-point for the optics, 44 empty bands) and 7.5 min (69 empty bands) on 4 vCPUs (AMD EPYC).", "Together these used 41 vCPU-minutes."]}}